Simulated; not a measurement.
{"formula": "Hf2AuGa3", "space_group": "Cm", "property": "electric field gradients and quadrupole couplings", "method": {"name": "r²SCAN", "program": "dft", "known_error": "These runs use's own PAW data, which differ from the ground state's."}, "notes": ["The gradients are for atoms at rest. Vzz is the tensor's principal value of largest size. A coupling is the size of eQVzz/h, for the isotope's tabulated quadrupole moment Q (Stone, IAEA, INDC(NDS)-0833, 2021). A site's number counts its element's sites in the structure's order.", "Spin–orbit coupling is left out, which can move the gradients at and beside Hf and Au. In our tests it moved some heavy elements' by next to nothing, and Bi's in Bi₂Se₃ by over half."], "caution": "Some of these results are doubtful; see the notes after them.", "values": {"sites": {"Hf1": {"Vzz_1e21_V_per_m2": -12.5, "asymmetry": 0.14, "isotope": "177Hf", "quadrupole_coupling_size_MHz": 1017, "highest_NQR_line_MHz": 217}, "Hf2": {"Vzz_1e21_V_per_m2": -11.7, "asymmetry": 0.07, "isotope": "177Hf", "quadrupole_coupling_size_MHz": 950, "highest_NQR_line_MHz": 203}, "Au": {"Vzz_1e21_V_per_m2": 15.2, "asymmetry": 0.45, "Vzz_axis": "at 69° to its shortest bond (to Ga)", "isotope": "197Au", "quadrupole_coupling_size_MHz": 201, "highest_NQR_line_MHz": 104}, "Ga1": {"Vzz_1e21_V_per_m2": 4.21, "asymmetry": 0.95, "isotope": "69Ga", "quadrupole_coupling_size_MHz": 17.4, "highest_NQR_line_MHz": 9.94}, "Ga2": {"Vzz_1e21_V_per_m2": 3.67, "asymmetry": 0.63, "isotope": "69Ga", "quadrupole_coupling_size_MHz": 15.2, "highest_NQR_line_MHz": 8.07}, "Ga3": {"Vzz_1e21_V_per_m2": 6.74, "asymmetry": 0.48, "isotope": "69Ga", "quadrupole_coupling_size_MHz": 27.9, "highest_NQR_line_MHz": 14.5}}}, "structure": {"cell": {"a": 10.115, "b": 4.107, "c": 6.583, "beta": 129.95}, "sites": [["Hf", "2a", 0, 0, 0], ["Hf", "2a", 0.1195, 0, 0.625], ["Au", "2a", 0.3957, 0, 0.214], ["Ga", "2a", 0.3993, 0, 0.6159], ["Ga", "2a", 0.7126, 0, 0.4268], ["Ga", "2a", 0.7124, 0, 0.013]], "relaxed_in": "r²SCAN", "starting_structure": "a guess, made by putting other elements into another crystal's structure, and relaxing or resizing it with learned potentials"}, "ground_state": {"method": "r²SCAN", "program": "dft", "energy_above_hull_meV_per_atom": null, "magnetic_order": "none"}, "notes_on_the_results": {"notes": ["By Löwdin's projections in the DFT code, Au's d orbitals hold 9.48 electrons, and dxy + dx²−y² − (dxz + dyz)/2 − dz² is −0.03, with z along the axis of Vzz. These counts move charge from anions to cations, so they compare only between sites with like neighbours, and to about 0.03 electron. A positive imbalance makes Vzz more positive, but uneven p orbitals, which aren't counted, often outweigh it.", "The gradient at Au is less sure than the known error says. Those of linear gold(I) were 11 to 38% too small, and those of square-planar gold(III) up to 1.9 mm/s off, most of all where the measured one is near zero.", "At Hf1, Hf2, Ga1, Ga2 and Ga3, a coarser mesh of k-points may change the gradient by up to a quarter, or by 0.04 × 10²¹ V/m² where it is small.", "Where the asymmetry is near 1, Vzz's sign and axis say little.", "The remaining notes are on the crystal's structure and ground state.", "We don't give the energy above the hull, which is in doubt."]}, "run_times": {"this_property": ["r²SCAN single point with electric field gradients (6 atoms, 3,840 k-points): 65 s on 16 vCPUs (Intel Xeon).", "r²SCAN single point with electric field gradients on a coarser k-mesh as a check (6 atoms, 1,792 k-points): 98 s on 4 vCPUs (Intel Xeon).", "r²SCAN single point (6 atoms, 864 k-points): 43 s on 4 vCPUs (AMD EPYC).", "Together these used 27 vCPU-minutes."]}}